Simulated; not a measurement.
{"formula": "Mg2Ag6Sn", "space_group": "C2/m", "property": "orbital make-up of the electronic states", "method": {"name": "r²SCAN, with Löwdin's projections of the states", "program": "our DFT code", "known_error": "In our tests on 61 crystals, our DFT code and VASP agreed within 0.05 eV on a centre and 1 point on a share nine times in ten, but another choice of orbitals often changes a share by 10 to 60% of itself, and typically moves a centre by 0.1 eV, or by 0.3 for an early metal's d and 0.7 for a metal's p."}, "notes": ["Our DFT code projects the states on free atoms' orbitals, made orthogonal by Löwdin's method, and our own script averages over energy, so counts and shares are approximate.", "A shell's centre is the mean energy of the middle 80% of its filled states, over all its element's atoms, and its marks are the means around their 10% and 90% points. Its count includes its share of the bonds, so a formally empty shell has one too.", "Energies are from the Fermi level, and states are counted down to −12 eV, or −17 for Sn 5s and Sn 5p. A shell may have gaps between its marks, so its centre is a mean and needn't be a level. Weight in a distant band can pull a mark far out, and the centre too.", "Densities of states are of both spins, and are converged to about 5%, except beside narrow peaks and in dips. Those at the Fermi level are averaged over about 0.1 eV, so beside a steep edge they take in its tail.", "These states are calculated without spin–orbit coupling, which would split Sn 5p.", "The remaining notes are on the crystal's structure and ground state.", "r²SCAN puts grey tin, the reference for Sn, about 0.1 eV per atom too far below white tin, the metal (against the real difference in Mehl et al., arXiv:2010.07168). So a metal's formation energy can be about 0.1 eV too high for each Sn atom, as our fit to measured intermetallics also finds, with a wide scatter. That changes its energy above the hull only where elemental Sn is a competing phase."], "caution": "Some of these results are doubtful; see the notes after them.", "structure": {"cell": {"a": 9.121, "b": 4.266, "c": 8.843, "beta": 107.62}, "sites": [["Mg", "4i", 0.3279, 0, 0.7626], ["Ag", "4i", 0.0008, 0, 0.3386], ["Ag", "4i", 0.3335, 0, 0.1181], ["Ag", "4i", 0.3347, 0, 0.4456], ["Sn", "2a", 0, 0, 0]], "relaxed_in": "r²SCAN", "starting_structure": "a calculated one from the Alexandria database"}, "values": {"filled_shells": {"Ag 4d": {"electrons_per_atom": 9.9, "centre_eV": -5.15, "lower_mark_eV": -6.2, "upper_mark_eV": -4.0}, "Sn 5s": {"electrons_per_atom": 1.7, "centre_eV": -7.62, "lower_mark_eV": -9.6, "upper_mark_eV": -2.1}, "Sn 5p": {"electrons_per_atom": 3.7, "centre_eV": -3.18, "lower_mark_eV": -6.4, "upper_mark_eV": -0.6}}, "states_at_the_fermi_level_per_eV_per_atom": 0.25, "mean_states_per_eV_per_atom_in_ranges_from_the_fermi_level": {"−1.5 to 0 eV": 0.28, "−0.3 to 0 eV": 0.26, "0 to 0.3 eV": 0.24, "0 to 1.5 eV": 0.26}, "shares_at_the_fermi_level_percent": {"Sn 5p": 22, "Ag 4d": 9, "Sn 5s": 3, "the rest": 66}, "states_at_the_fermi_level_per_eV_per_atom_of_its_element": {"Ag 4d": 0.033, "Sn 5s": 0.068, "Sn 5p": 0.49}}, "ground_state": {"method": "r²SCAN", "program": "our DFT code", "energy_above_hull_meV_per_atom": 18, "magnetic_order": "none"}, "notes_on_the_results": {"notes": ["Within 1.5 eV of the Fermi level the density of states, per eV and atom and averaged over about 0.1 eV, is highest (0.32) at −0.75 eV. Within 1.5 eV of the Fermi level it is lowest (0.24) at +0.45 eV.", "The rest of the states lies in shells that aren't named, such as most elements' outer s, or in no orbital, as between the atoms. At the Fermi level it is so large that the named shells are a poor description. Most metals' empty p shells aren't projected on, so their neighbours' counts and shares take in part of that weight."]}, "run_times": {"this_property": ["Our DFT code, r²SCAN single point with density of states (9 atoms, 405 k-points, 2,312-point k-mesh for the density of states): 42 s on 16 vCPUs (AMD EPYC)."]}}